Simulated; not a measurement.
{"formula": "Na2CdGe2Se6", "space_group": "Cc", "property": "the band gap in the modified Becke–Johnson potential, a semilocal stand-in for a hybrid", "method": {"name": "the mBJ potential, starting from the crystal as relaxed in r²SCAN+rVV10", "program": "VASP 6.6.1", "run_in": "mBJ", "in_general": "Tran and Blaha's potential (2009) is made for gaps. It is self-consistent on the ground state's structure and magnetic order, without spin–orbit coupling. In our tests against measured gaps, it erred by 0.2 eV without bias for 29 common s–p semiconductors, where r²SCAN was 0.55 too low. mBJ averaged 0.7 too low for wide-gap insulators, 0.4 for empty d shells and 1.3 for copper(I). Open d shells can be far off. VASP gives the potential and its levels, and our own scripts find the band edges.", "caveats": ["The authors of mBJ fitted its two parameters to the measured band gaps of 23 solids, and this crystal may have been among them."]}, "structure": {"cell": {"a": 7.542, "b": 13.22, "c": 12.11, "beta": 98.49}, "sites": [["Na", "4a", 0, 0.0042, 0], ["Na", "4a", 0.1095, 0.3009, 0.633], ["Cd", "4a", 0.1692, 0.2515, 0.2906], ["Ge", "4a", 0.0483, 0.3599, 0.0106], ["Ge", "4a", 0.3589, 0.0228, 0.7623], ["Se", "4a", 0.0892, 0.0581, 0.2732], ["Se", "4a", 0.1279, 0.4333, 0.8438], ["Se", "4a", 0.3158, 0.3449, 0.1322], ["Se", "4a", 0.3433, 0.1884, 0.8182], ["Se", "4a", 0.3755, 0.2865, 0.4835], ["Se", "4a", 0.3898, 0.0034, 0.0697]], "relaxed_in": "r²SCAN+rVV10", "starting_structure": "a measured one from the Crystallography Open Database"}, "values": {"band_gap_in_mBJ_in_eV": 2.32, "excess_of_the_least_direct_gap_over_the_band_gap_in_mBJ_in_eV": 0.03}, "notes_on_the_results": {"notes": ["Band gap in mBJ, by VASP, on the structure that r²SCAN+rVV10 gave: 2.32 eV, indirect, from Γ to a point near k = (0.08, 0, −0.29). At their nearest, the two edges' k-points lie 0.16 Å⁻¹ apart. The least direct gap is 2.35 eV, at Γ. Here k is in the reciprocal axes of the conventional cell.", "The potential's strength c, which follows from the cell's mean of |∇ρ|/ρ, is 1.28. Becke and Johnson's own potential has c = 1.", "Band gap in r²SCAN+rVV10 itself, by our DFT code in the ground state: 1.91 eV, direct, at Γ."]}, "run_times": {"this_calculation": ["VASP, mBJ ground state and band-edge search (22 atoms, 18 k-points): 12 min on 16 vCPUs (AMD EPYC)."]}}